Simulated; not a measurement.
{"formula": "Ni2(OH)3Cl", "space_group": "R-3m", "property": "electric field gradients and quadrupole couplings", "method": {"name": "r²SCAN+U (U = 2.4 eV on Ni)", "program": "our DFT code", "known_error": "In our tests on 74 crystals, none a known magnet or with a U, 83 quadrupole couplings lay typically 10% from the measured ones, but small ones can be far off, and in four salts with nearly degenerate d orbitals Fe's Mössbauer splittings were mostly 1.6 to 3 times too large."}, "notes": ["The gradients are for atoms at rest. Vzz is the tensor's principal value of largest size. A coupling is the size of eQVzz/h, for the isotope's tabulated quadrupole moment Q (Stone, IAEA, INDC(NDS)-0833, 2021). A site's number counts its element's sites in the structure's order.", "The gradients are those of the magnetic state, whose order, uneven filling of the orbitals or slight distortion can give a site a gradient or an asymmetry that the structure's symmetry forbids. Where it makes a site's atoms differ, the largest is given. An NQR line leaves out the hyperfine field of that order, which would split it.", "Our tests had no ²H. Where water or a CH₃, NH₃ or NH₄ group turns, a measured coupling is an average, and can be far smaller.", "The remaining notes are on the crystal's structure and ground state.", "In our tests on oxides of divalent Mn or Ni, the gap in r²SCAN with a U was mostly too narrow, by up to 1.8 eV.", "r²SCAN+U can choose the wrong magnetic order, or give one to a crystal that really has none."], "caution": "Some of these results are doubtful; see the notes after them.", "values": {"sites": {"Ni1": {"Vzz_1e21_V_per_m2": -0.026, "asymmetry": 0.0, "isotope": "61Ni", "quadrupole_coupling_size_MHz": 0.103, "highest_NQR_line_MHz": 0.051}, "Ni2": {"Vzz_1e21_V_per_m2": 10.9, "asymmetry": 0.02, "isotope": "61Ni", "quadrupole_coupling_size_MHz": 42.7, "highest_NQR_line_MHz": 21.3}, "O": {"Vzz_1e21_V_per_m2": 10.7, "asymmetry": 0.23, "isotope": "17O", "quadrupole_coupling_size_MHz": 6.64, "highest_NQR_line_MHz": 1.97}, "H": {"Vzz_1e21_V_per_m2": 4.36, "asymmetry": 0.02, "isotope": "2H", "quadrupole_coupling_size_MHz": 0.301, "highest_NQR_line_MHz": 0.227}, "Cl": {"Vzz_1e21_V_per_m2": 1.59, "asymmetry": 0.0, "Vzz_axis": "along c", "isotope": "35Cl", "quadrupole_coupling_size_MHz": 3.15, "highest_NQR_line_MHz": 1.57}}}, "structure": {"cell": {"a": 6.728, "c": 14.433}, "sites": [["Ni", "3a", 0, 0, 0], ["Ni", "9d", 0.5, 0, 0.5], ["O", "18h", 0.1312, 0.8688, 0.0972], ["H", "18h", 0.1274, 0.8726, 0.5978], ["Cl", "6c", 0, 0, 0.2787]], "relaxed_in": "r²SCAN+U (U = 2.4 eV on Ni)", "starting_structure": "a guess, made by putting other elements into another crystal's structure, and relaxing or resizing it with learned potentials"}, "ground_state": {"method": "r²SCAN+U", "program": "our DFT code", "energy_above_hull_meV_per_atom": 0, "magnetic_order": "ferromagnetic", "kind_of_order_is_decided_in_this_method": false}, "notes_on_the_results": {"notes": ["By Löwdin's projections, Cl's p orbital along the axis of Vzz holds 1.84 electrons, and the two across it 1.88 each on average. These counts move charge from anions to cations, so they compare only between sites with like neighbours, and to about 0.03 electron. In our tests an imbalance of under 0.2 electron followed the gradient poorly.", "The gradient at Ni1 and Ni2 is less sure than the known error says. In our repeats of gradients over 0.3 × 10²¹ V/m² that passed our other checks, our DFT code's and VASP's sizes differed by over a quarter at 17 of 48 sites of Ni and 12 of 44 of Ir, against 4% of all others.", "The remaining notes are on the crystal's structure and ground state.", "The magnetic order is undecided, since the lowest states are too close to rank with confidence.", "The gap depends on the order: in r²SCAN+U and on the same k-points, another state, with opposed spins and no net moment, has a gap that is 0.19 eV wider."]}, "run_times": {"this_property": ["Our DFT code, r²SCAN+U single point with electric field gradients (18 atoms, 6×6×6 k-mesh, spin-polarised): 24 s on 16 vCPUs (Intel Xeon).", "Our DFT code, r²SCAN+U single point (18 atoms, 6×6×6 k-mesh, spin-polarised): 22 s on 16 vCPUs (Intel Xeon).", "Together these used 12 vCPU-minutes."]}}